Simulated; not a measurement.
{"formula": "Ca2CoIr3Ga4", "space_group": "P-4m2", "property": "plasma frequency and Fermi velocity", "method": {"name": "r²SCAN", "program": "The DFT code and BoltzTraP2 26.3.1", "known_error": "In our tests on 28 metals, its plasma frequencies missed the measured ones by 13% in the median and were mostly too high, most of all in the magnets Fe and FeSn, at 1.7 and 2.6 times the measured."}, "notes": ["BoltzTraP2 interpolated the bands from 690 irreducible k-points. The sums over the Fermi surface are at 300 K, without spin–orbit coupling, averaged over magnetic domains. The plasma frequency is Drude's, unscreened. All electrons are taken to have one mean free path λ, which isn't calculated. Correlations that make electrons heavier are left out.", "These are the figures of the magnetic order that is given, and can change much with that order.", "The remaining notes are on the crystal's structure and ground state.", "r²SCAN puts the magnetic metals Cr, Fe and Co too low in energy beside many of their compounds, so one that has been made can seem unstable, most of all where that element is among its competing phases.", "r²SCAN can give a metal moments that are too large, or that the real one lacks, and can choose the wrong order."], "values": {"plasma_frequency_eV": 2.95, "rms_fermi_velocity_1e5_m_per_s": 3.52, "resistivity_times_mean_free_path_1e-16_ohm_m2": 21.6, "lowest_plasma_frequency_eV": 1.99, "highest_plasma_frequency_eV": 3.32, "resistivity_times_mean_free_path_along_best_axis_1e-16_ohm_m2": 17.3, "resistivity_times_mean_free_path_along_worst_axis_1e-16_ohm_m2": 43.2}, "structure": {"cell": {"a": 4.217, "c": 10.097}, "sites": [["Ca", "2g", 0, 0.5, 0.2439], ["Co", "1a", 0, 0, 0], ["Ir", "1b", 0.5, 0.5, 0], ["Ir", "2g", 0, 0.5, 0.6333], ["Ga", "1c", 0.5, 0.5, 0.5], ["Ga", "1d", 0, 0, 0.5], ["Ga", "2g", 0, 0.5, 0.8773]], "relaxed_in": "r²SCAN", "starting_structure": "a calculated one from the Alexandria database"}, "ground_state": {"method": "r²SCAN", "program": "dft", "energy_above_hull_meV_per_atom": 65, "magnetic_order": "antiferromagnetic"}, "notes_on_the_results": {"notes": ["The plasma frequency is 3.32 eV in the ab plane and 1.99 along c, with a root mean square of 2.95. On their own k-mesh, these sums have 0.48 states per eV and atom at the Fermi level.", "The resistivity times λ is 17.3 × 10⁻¹⁶ Ω m² in the ab plane and 43.2 along c, with a harmonic mean of 21.6."]}, "run_times": {"this_property": ["r²SCAN single point with band energies, 8 runs (20 atoms, 270 k-points, spin-polarised): from 2.1 min (bands at 46 k-points) to 5.0 min (bands at 320 k-points) on 16 vCPUs (AMD EPYC), summing to 31 min.", "BoltzTraP2, band interpolation and Boltzmann transport, 4 runs (20 atoms): from 3 s (20 bands, 46 irreducible k-points) to 6 s (22 bands, 690 irreducible k-points) on 4 vCPUs (Intel Xeon), summing to 18 s.", "Together these used 8.2 vCPU-hours."]}}